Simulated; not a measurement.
{"formula": "BaLaCuTeSe2", "space_group": "Cmcm", "property": "effective masses", "method": {"name": "r²SCAN+rVV10 without spin–orbit coupling or phonons, as the bare bands' conductivity masses, averaged over each edge's carriers at 300 K", "program": "The DFT code and BoltzTraP2 26.3.1", "known_error": "In our tests against HSE06 with spin–orbit coupling, r²SCAN's mean masses were 8% off for the electrons of 12 semiconductors and 13% off for the holes of nine, which were mostly too light."}, "notes": ["A carrier's mass is the harmonic mean over directions.", "The distance to the next band is the least at one k-point, among the states within 0.1 eV of the edge.", "Spin–orbit coupling on its heavy atoms can change the masses markedly.", "Coordinates of k are in the reciprocal axes of the conventional cell.", "The remaining notes are on the crystal's structure and ground state.", "r²SCAN+rVV10 puts Cu's and Ag's filled d levels too high, so such a compound's gap is typically 0.6 to 1.1 eV too narrow, and can close."], "values": {"electron_mass_mₑ": 0.65, "electron_masses_by_direction_mₑ": {"along a": 0.38, "along c": 0.9, "along b": 1.2}, "electron_density_of_states_mass_mₑ": 0.76, "effective_density_of_conduction_states_at_300_K_per_cm3": 1.7e+19, "conduction_bottom_at": "zone-boundary point k = (0, 1, 0)", "distance_to_the_next_conduction_band_eV": 0.34, "hole_mass_mₑ": 0.72, "hole_masses_by_direction_mₑ": {"along a": 0.32, "along c": 1.3, "along b": 3.5}, "hole_density_of_states_mass_mₑ": 0.99, "effective_density_of_valence_states_at_300_K_per_cm3": 2.5e+19, "valence_top_at": "Γ", "distance_to_the_next_valence_band_eV": 0.09}, "structure": {"cell": {"a": 4.337, "b": 14.332, "c": 11.715}, "sites": [["Ba", "4c", 0, 0.2323, 0.25], ["La", "4a", 0, 0, 0], ["Cu", "4c", 0, 0.5278, 0.25], ["Te", "4c", 0, 0.9188, 0.25], ["Se", "8f", 0, 0.3701, 0.5797]], "relaxed_in": "r²SCAN+rVV10", "starting_structure": "a calculated one from the Open Quantum Materials Database"}, "ground_state": {"method": "r²SCAN+rVV10", "program": "dft", "energy_above_hull_meV_per_atom": 27, "magnetic_order": "none"}, "run_times": {"this_property": ["r²SCAN+rVV10 single point with band energies, 5 runs (12 atoms, 24 k-points): from 10 s (bands at 40 k-points) to 26 s (bands at 320 k-points) on 16 vCPUs (AMD EPYC), summing to 94 s.", "BoltzTraP2, band interpolation and Boltzmann transport (12 atoms, 6 bands, 294 irreducible k-points): 5 s on 4 vCPUs (AMD EPYC).", "Together these used 25 vCPU-minutes."]}}